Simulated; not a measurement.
{"formula": "MgTi4SnC2", "space_group": "P-6m2", "property": "Mössbauer parameters", "of": {"nucleus": "119Sn"}, "method": {"name": "r²SCAN", "program": "dft", "known_error": "In our tests its isomer shifts missed 27 measured ones by 0.12 mm/s on average, and its splittings were typically a quarter off, and too large for tin(II)."}, "notes": ["The parameters are for atoms at rest. Velocities are for the γ ray of 23.87 keV. The splitting has the sign of eQVzz, for the excited level's tabulated quadrupole moment Q of −132 mb (Stone, IAEA, INDC(NDS)-0833, 2021).", "The isomer shift is against CaSnO₃ or SnO₂, from the density at the nucleus by a straight line that is fitted to the measured shifts of 27 sites. How well it ranks similar crystals hasn't been tested.", "Spin–orbit coupling is left out, which can move the gradients at and beside Sn. In our tests it moved some heavy elements' by next to nothing, and Bi's in Bi₂Se₃ by over half."], "values": {"sites": {"Sn": {"isomer_shift_mm_per_s": 2.05, "quadrupole_splitting_mm_per_s": 2.51, "Vzz_1e21_V_per_m2": -30.3, "asymmetry": 0, "Vzz_axis": "along c"}}}, "structure": {"cell": {"a": 3.132, "c": 14.307}, "sites": [["Mg", "1a", 0, 0, 0], ["Ti", "2g", 0, 0, 0.3363], ["Ti", "2h", "1/3", "2/3", 0.1806], ["Sn", "1d", "1/3", "2/3", 0.5], ["C", "2i", "2/3", "1/3", 0.2577]], "relaxed_in": "r²SCAN", "starting_structure": "a calculated one from the Open Quantum Materials Database"}, "ground_state": {"method": "r²SCAN", "program": "dft", "energy_above_hull_meV_per_atom": 35, "magnetic_order": "none"}, "notes_on_the_results": {"notes": ["By Löwdin's projections, Sn's valence shell holds 1.45 s and 2.93 p electrons, of which the p orbital along the axis of Vzz holds 1.27 electrons, and the two across it 0.83 each on average. These counts move charge from anions to cations, so they compare only between sites with like neighbours, and to about 0.03 electron. In our tests such counts followed large changes of a gradient, but not always those of about 10%. In a few test crystals an s electron was worth about +3.6 mm/s of shift, and a p electron −0.4."]}, "run_times": {"this_property": ["r²SCAN single point with electric field gradients (8 atoms, 4,056 k-points): 17 s on 16 vCPUs (AMD EPYC).", "r²SCAN single point with electric field gradients (8 atoms, 2,000 k-points): 18 s on 4 vCPUs (AMD EPYC).", "r²SCAN single point (8 atoms, 1,024 k-points): 19 s on 4 vCPUs (AMD EPYC).", "Together these used 7.0 vCPU-minutes."]}}